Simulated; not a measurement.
{"material": "Mg on CdS(10-10)", "family": "semiconductors under one contact", "design": {"semiconductor": "CdS", "face": "(10-10)", "contact": "Mg"}, "name": "Mg on CdS(10-10)", "semiconductor": "CdS", "semiconductor_face": "(10-10)", "contact": "Mg", "contact_structure": "hcp", "contact_space_group": "P6_3/mmc", "spin": "none, so any magnetic order is left out", "terminating_element": null, "segregated_element": null, "method": "Periodic cells of alternating semiconductor and contact, each with two interfaces and its own orientation of the contact, which takes the strain. The learned potential PET-MAD chose each cell's endings and arrangement. Our DFT code then relaxed all but the semiconductor's middle in r²SCAN (PAW, 480 eV). A barrier joins r²SCAN's Fermi level to the bulk's HSE06 band edges through the electrostatic potential in that middle, with spin–orbit coupling in the valence edge. It and the interface energy are means of the cell's two interfaces. The interface energy is against the bulk semiconductor and the strained contact, whose strain energy is the learned potential's, at the chemical potentials given, which are in the middle of any range that is left free, and against the pure element for any added atoms. That with no reservoir has each cell at the potentials that favour it least, of those that the two crystals allow. A relaxation has settled once its forces are under 0.12 eV/Å and the next step promises under 0.03 eV, or once they are under 0.35 eV/Å and two steps have gained under 0.03 eV.", "check_against_measurements": {"summary": "The calculated electron barriers were compared with 84 published values, for cleanly laid metals and a few silicides on 16 semiconductors, and their difference between two semiconductors under one contact was 0.42 eV off (root mean square), or 0.38 eV without two partly finished cases. Diamond, SiC, GaN and ZnO were then set aside, as their barriers had been 0.6 to 1.2 eV off in separate checks of changing the contact, and on the other eleven it was 0.30 eV off, against 0.58 eV for predicting none, with barriers that were 0.16 eV too low on average, and nearly 0.4 eV on ZnS, ZnTe and CdTe. The difference between two contacts on one III–V crystal was worse than predicting none, and so was that between two nitrides or other such compounds on Si or Ge. On Ge, counting a later comparison, six of the seven contacts that were calculated under 0.35 eV measure 0.49 to 0.60. The ordered alloys, InAs, GaSb, AlSb, AlP, BP, BAs, BeTe, CdSe, the polar faces of CdS, compound contacts on any of these but Si and Ge, hole barriers, interface energies and the effect of changing the face are unchecked.", "properties": {"electron barrier": {"bar": "missed, with an error in a change of 0.42 eV, against a bar of 0.40 and 1.50 for predicting no change, once two partly finished cases are counted", "least_change_taken_as_resolved": "0.45 eV"}}, "failed": {"a barrier's change between two contacts on one III–V crystal": "an error in a change of 0.22 eV, against a bar of 0.40 and 0.17 for predicting no change", "a barrier's change between two nitrides or other such compounds on Si or Ge": "an error in a change of 0.36 eV, against a bar of 0.40 and 0.26 for predicting no change"}}, "notes": ["every interface is clean and at 0 K; the search lets the outer 3 to 4 Å of each crystal mix, which for a reactive metal can take up most or all of the contact, as that may be only 11 Å thick", "the search is short and can miss the lowest arrangement, and the barriers have no image lowering or band bending", "the k-mesh is shifted to leave out the zone's centre, so states at a band's very edge aren't sampled; a negative barrier means that the Fermi level lies in the band, and its size is rough", "VASP supplied the band edges' small steps from the k-mesh to the true extrema, and the spin–orbit shift"], "caution": "Some of these results are doubtful; see the notes after them.", "electron_barrier_eV": -0.18, "hole_barrier_eV": 2.34, "hse06_band_gap_eV": 2.16, "interface_energy_J_per_m2": -1.64, "interface_energy_with_no_reservoir_J_per_m2": -1.14, "values_are": "means over the cells", "cells_without_a_result": 0, "barrier_standard_error_eV": 0.07, "barrier_standard_error_is": "from the 0.14 eV by which such a contact's cells usually scatter", "chemical_potentials_against_the_elements_eV": {"Cd": -0.81, "S": -0.81, "Mg": 0.0}, "cells": [{"contact_face": "(10-10)", "contact_strains_percent": [-0.1, -1.3], "area_angstrom2": 113.1, "formula": "Cd55Mg67S63", "electron_barrier_eV": -0.2, "hole_barrier_eV": 2.36, "interface_energy_J_per_m2": -1.67, "rough_electron_barriers_at_the_semiconductors_upper_and_lower_faces_from_the_field_in_its_middle_eV": [-0.25, -0.15], "k_mesh": [4, 4, 1], "largest_force_eV_per_angstrom": 0.091, "relaxation_settled": true, "thickest_mixed_layer_angstrom": 7.6, "contact_atoms": 67, "contact_atoms_over_3.6_angstrom_from_the_semiconductors": 15, "structure_from_the_learned_potential": {"lattice_angstrom": [[8.341, 6.778, 0.0], [-8.341, 6.778, 0.0], [6.58, -0.052, 40.283]], "species": ["Mg", "Mg", "Mg", "Mg", "Mg", "S", "Cd", "Cd", "Cd", "Cd", "S", "Mg", "Mg", "Cd", "S", "Cd", "S", "Cd", "Cd", "Mg", "Cd", "Mg", "S", "S", "S", "Mg", "Mg", "Mg", "Mg", "S", "S", "S", "Mg", "Mg", "Mg", "S", "Cd", "S", "S", "Cd", "Mg", "S", "Mg", "S", "S", "S", "Cd", "S", "Cd", "Cd", "Cd", "Cd", "S", "Cd", "S", "Cd", "S", "Cd", "S", "Cd", "S", "Cd", "S", "Cd", "S", "Cd", "S", "Cd", "S", "Cd", "S", "Cd", "S", "Cd", "S", "Cd", "S", "Cd", "S", "Cd", "S", "Cd", "S", "Cd", "S", "Cd", "S", "Cd", "S", "Cd", "S", "Cd", "S", "Cd", "S", "Cd", "S", "Cd", "S", "Cd", "S", "Cd", "S", "Cd", "S", "Cd", "S", "Cd", "S", "Cd", "S", "Cd", "S", "Cd", "S", "Cd", "Cd", "Cd", "S", "Cd", "S", "S", "S", "Cd", "Mg", "Mg", "Mg", "S", "S", "S", "S", "S", "Mg", "Mg", "S", "Mg", "S", "S", "Mg", "Mg", "Mg", "Mg", "Mg", "S", "Mg", "Mg", "Mg", "Cd", "Cd", "Cd", "Mg", "Mg", "Mg", "Mg", "Mg", "Mg", "Mg", "Mg", "Mg", "Mg", "Mg", "Mg", "Mg", "Mg", "Mg", "Mg", "Mg", "Mg", "Mg", "Mg", "Mg", "Mg", "Mg", "Mg", "Mg", "Mg", "Mg", "Mg", "Mg", "Mg", "Mg", "Mg", "Mg", "Mg", "Mg"], "cartesian_positions_angstrom": [[3.925, 3.831, -18.094], [2.18, 11.032, -17.805], [0.378, 8.576, -17.074], [-5.243, 7.703, -17.232], [-1.147, 5.889, -16.901], [6.81, 6.834, -17.298], [-2.315, 3.046, -17.461], [1.755, 5.824, -16.083], [-2.655, 8.642, -15.77], [3.381, 8.438, -17.09], [-5.908, 5.737, -15.871], [5.002, 5.852, -15.795], [8.372, 6.374, -15.553], [-0.14, 7.461, -14.422], [-1.284, 11.039, -14.951], [2.852, 3.337, -15.401], [-2.11, 3.398, -14.731], [2.589, 8.086, -14.349], [-5.2, 7.949, -13.654], [0.597, 11.252, -13.363], [-2.515, 6.964, -13.254], [-0.1, 4.564, -13.876], [4.904, 6.883, -13.484], [2.675, 10.222, -12.921], [0.414, 0.265, -13.252], [-4.138, 4.755, -14.224], [-2.56, 11.358, -12.858], [-1.588, 1.76, -12.796], [-0.056, 8.137, -11.45], [-0.609, 10.783, -11.277], [-0.207, 3.637, -11.597], [3.988, 4.098, -11.24], [-4.144, 6.328, -10.957], [4.078, 6.589, -11.127], [0.001, 13.228, -10.844], [-2.137, 7.604, -10.136], [-2.411, 3.878, -10.255], [6.217, 7.552, -10.286], [2.117, 7.76, -10.295], [3.215, 10.199, -10.257], [1.866, 3.152, -10.278], [-6.208, 7.426, -10.123], [-2.518, 10.018, -9.851], [2.097, 10.93, -7.95], [2.05, 4.171, -8.007], [-2.112, 11.03, -7.721], [2.05, 6.754, -7.908], [-2.039, 4.204, -7.734], [-2.047, 6.73, -7.667], [6.22, 6.826, -7.771], [-6.221, 6.664, -7.648], [0.075, 3.384, -6.596], [0.002, 0.82, -6.631], [-4.2, 3.396, -6.606], [4.112, 7.601, -6.65], [4.074, 3.438, -6.6], [-4.156, 7.647, -6.602], [0.045, 10.179, -6.619], [0.051, 7.622, -6.619], [4.17, 6.781, -4.214], [4.17, 4.226, -4.214], [0.0, 6.781, -4.214], [0.0, 4.226, -4.214], [0.0, 0.003, -4.214], [0.0, 11.004, -4.214], [-4.17, 6.781, -4.214], [-4.17, 4.226, -4.214], [2.085, 3.392, -3.01], [-6.256, 7.615, -3.01], [-2.085, 3.392, -3.01], [6.256, 7.615, -3.01], [-2.085, 10.169, -3.01], [-2.085, 7.615, -3.01], [2.085, 10.169, -3.01], [2.085, 7.615, -3.01], [6.256, 6.781, -0.602], [-2.085, 11.004, -0.602], [2.085, 6.781, -0.602], [2.085, 4.226, -0.602], [-6.256, 6.781, -0.602], [2.085, 11.004, -0.602], [-2.085, 6.781, -0.602], [-2.085, 4.226, -0.602], [4.17, 3.392, 0.602], [-4.17, 7.615, 0.602], [0.0, 3.392, 0.602], [0.0, 0.837, 0.602], [0.0, 10.169, 0.602], [0.0, 7.615, 0.602], [-4.17, 3.392, 0.602], [4.17, 7.615, 0.602], [0.0, 0.003, 3.01], [0.0, 11.004, 3.01], [4.17, 6.781, 3.01], [4.17, 4.226, 3.01], [-4.17, 6.781, 3.01], [-4.17, 4.226, 3.01], [0.0, 6.781, 3.01], [0.0, 4.226, 3.01], [-2.085, 10.169, 4.214], [-2.085, 7.615, 4.214], [2.085, 3.392, 4.214], [-6.256, 7.615, 4.214], [2.085, 10.169, 4.214], [2.085, 7.615, 4.214], [-2.085, 3.392, 4.214], [6.256, 7.615, 4.214], [-6.302, 6.758, 6.581], [2.084, 10.983, 6.656], [6.264, 6.743, 6.571], [-2.086, 10.965, 6.658], [-2.07, 6.783, 6.596], [-2.091, 4.223, 6.641], [2.094, 6.746, 6.561], [2.095, 4.192, 6.645], [-4.171, 10.051, 7.775], [-0.011, 3.365, 7.776], [0.01, 10.151, 7.836], [4.176, 7.645, 7.741], [-4.164, 3.438, 7.862], [-4.199, 7.508, 7.814], [0.044, 7.592, 7.808], [-0.033, 0.809, 7.857], [4.16, 6.606, 9.98], [0.049, 6.751, 10.073], [-4.191, 6.731, 10.121], [-8.374, 6.786, 10.145], [-0.014, 11.091, 10.275], [4.144, 4.118, 10.227], [0.014, 4.257, 10.22], [-4.124, 4.213, 10.355], [-2.053, 7.706, 10.913], [-2.083, 10.168, 11.29], [-1.961, 3.412, 11.408], [6.175, 7.627, 11.345], [2.023, 10.346, 11.439], [2.134, 7.771, 11.262], [-6.286, 7.601, 11.224], [2.056, 3.343, 11.296], [4.122, 8.414, 12.818], [-3.586, 4.871, 13.789], [-1.954, 7.528, 13.317], [6.539, 6.478, 13.65], [1.828, 4.454, 13.462], [-6.336, 6.428, 13.402], [1.515, 6.925, 13.543], [-0.471, 4.648, 14.319], [-2.179, 10.462, 14.178], [2.246, 10.42, 14.46], [-2.159, 2.445, 14.698], [3.705, 5.069, 14.984], [3.526, 7.955, 15.707], [0.554, 1.444, 15.374], [-2.209, 6.471, 16.175], [-0.047, 11.87, 15.837], [4.598, 10.686, 16.642], [-0.15, 8.769, 15.321], [-0.745, 3.457, 17.269], [0.961, 6.293, 16.786], [-4.339, 8.622, 15.102], [1.791, 9.753, 17.398], [5.677, 3.759, 17.06], [-5.583, 6.161, 16.342], [6.275, 7.177, 16.966], [-2.377, 5.258, 19.042], [-0.963, 8.212, 18.356], [2.359, 3.283, 17.48], [-0.169, 11.088, 19.254], [3.616, 6.022, 18.285], [0.735, 14.102, 18.399], [4.521, 8.983, 18.919], [0.608, 5.263, 19.641], [1.562, 8.231, 20.065], [-3.098, 10.218, 20.06], [2.922, 11.815, 19.465], [6.096, 6.429, 20.127], [-4.076, 7.787, 18.467], [-1.003, 2.541, 20.287], [-1.725, 7.481, 21.167], [-0.878, 10.296, 22.329], [3.157, 5.443, 21.291], [0.588, 13.202, 21.356], [4.207, 8.258, 21.726], [2.246, 2.444, 20.512], [5.252, 11.202, 21.949]]}, "structure_relaxed_in_r2scan": {"lattice_angstrom": [[8.341, 6.778, 0.0], [-8.341, 6.778, 0.0], [6.459, -0.025, 40.344]], "species": ["Mg", "Mg", "Mg", "Mg", "Mg", "S", "Cd", "Cd", "Cd", "Cd", "S", "Mg", "Mg", "Cd", "S", "Cd", "S", "Cd", "Cd", "Mg", "Cd", "Mg", "S", "S", "S", "Mg", "Mg", "Mg", "Mg", "S", "S", "S", "Mg", "Mg", "Mg", "S", "Cd", "S", "S", "Cd", "Mg", "S", "Mg", "S", "S", "S", "Cd", "S", "Cd", "Cd", "Cd", "Cd", "S", "Cd", "S", "Cd", "S", "Cd", "S", "Cd", "S", "Cd", "S", "Cd", "S", "Cd", "S", "Cd", "S", "Cd", "S", "Cd", "S", "Cd", "S", "Cd", "S", "Cd", "S", "Cd", "S", "Cd", "S", "Cd", "S", "Cd", "S", "Cd", "S", "Cd", "S", "Cd", "S", "Cd", "S", "Cd", "S", "Cd", "S", "Cd", "S", "Cd", "S", "Cd", "S", "Cd", "S", "Cd", "S", "Cd", "S", "Cd", "S", "Cd", "S", "Cd", "Cd", "Cd", "S", "Cd", "S", "S", "S", "Cd", "Mg", "Mg", "Mg", "S", "S", "S", "S", "S", "Mg", "Mg", "S", "Mg", "S", "S", "Mg", "Mg", "Mg", "Mg", "Mg", "S", "Mg", "Mg", "Mg", "Cd", "Cd", "Cd", "Mg", "Mg", "Mg", "Mg", "Mg", "Mg", "Mg", "Mg", "Mg", "Mg", "Mg", "Mg", "Mg", "Mg", "Mg", "Mg", "Mg", "Mg", "Mg", "Mg", "Mg", "Mg", "Mg", "Mg", "Mg", "Mg", "Mg", "Mg", "Mg", "Mg", "Mg", "Mg", "Mg", "Mg", "Mg"], "cartesian_positions_angstrom": [[4.007, 3.756, -18.116], [2.226, 11.076, -17.803], [0.413, 8.626, -17.007], [-5.226, 7.667, -17.282], [-1.153, 5.905, -16.84], [6.804, 6.844, -17.288], [-2.249, 3.036, -17.492], [1.757, 5.85, -16.09], [-2.583, 8.782, -15.802], [3.386, 8.441, -17.128], [-5.88, 5.754, -15.836], [4.974, 5.899, -15.798], [8.395, 6.401, -15.566], [-0.146, 7.412, -14.37], [-1.304, 11.105, -14.93], [2.808, 3.332, -15.461], [-2.076, 3.288, -14.744], [2.522, 8.259, -14.435], [-5.333, 8.055, -13.609], [0.58, 11.222, -13.378], [-2.653, 6.996, -13.458], [-0.175, 4.592, -13.852], [4.878, 6.879, -13.453], [2.711, 10.338, -12.86], [0.406, 0.238, -13.234], [-4.092, 4.644, -14.351], [-2.584, 11.362, -12.861], [-1.587, 1.72, -12.843], [-0.045, 8.141, -11.513], [-0.611, 10.791, -11.265], [-0.19, 3.582, -11.593], [3.999, 4.109, -11.184], [-4.131, 6.402, -11.073], [4.062, 6.591, -11.145], [-0.01, 13.223, -10.862], [-2.126, 7.604, -10.143], [-2.391, 3.845, -10.268], [6.204, 7.539, -10.258], [2.108, 7.754, -10.274], [3.216, 10.155, -10.254], [1.879, 3.133, -10.301], [-6.203, 7.4, -10.123], [-2.496, 10.014, -9.86], [2.098, 10.934, -7.934], [2.039, 4.159, -8.005], [-2.121, 11.023, -7.707], [2.043, 6.745, -7.928], [-2.041, 4.212, -7.712], [-2.044, 6.741, -7.712], [6.216, 6.824, -7.791], [-6.21, 6.674, -7.671], [0.062, 3.376, -6.607], [0.002, 0.814, -6.619], [-4.195, 3.388, -6.623], [4.105, 7.593, -6.636], [4.066, 3.433, -6.615], [-4.151, 7.649, -6.588], [0.041, 10.169, -6.636], [0.051, 7.615, -6.608], [4.17, 6.781, -4.214], [4.17, 4.226, -4.214], [0.0, 6.781, -4.214], [0.0, 4.226, -4.214], [0.0, 0.003, -4.214], [0.0, 11.004, -4.214], [-4.17, 6.781, -4.214], [-4.17, 4.226, -4.214], [2.085, 3.392, -3.01], [-6.256, 7.615, -3.01], [-2.085, 3.392, -3.01], [6.256, 7.615, -3.01], [-2.085, 10.169, -3.01], [-2.085, 7.615, -3.01], [2.085, 10.169, -3.01], [2.085, 7.615, -3.01], [6.256, 6.781, -0.602], [-2.085, 11.004, -0.602], [2.085, 6.781, -0.602], [2.085, 4.226, -0.602], [-6.256, 6.781, -0.602], [2.085, 11.004, -0.602], [-2.085, 6.781, -0.602], [-2.085, 4.226, -0.602], [4.17, 3.392, 0.602], [-4.17, 7.615, 0.602], [0.0, 3.392, 0.602], [0.0, 0.837, 0.602], [0.0, 10.169, 0.602], [0.0, 7.615, 0.602], [-4.17, 3.392, 0.602], [4.17, 7.615, 0.602], [0.0, 0.003, 3.01], [0.0, 11.004, 3.01], [4.17, 6.781, 3.01], [4.17, 4.226, 3.01], [-4.17, 6.781, 3.01], [-4.17, 4.226, 3.01], [0.0, 6.781, 3.01], [0.0, 4.226, 3.01], [-2.085, 10.169, 4.214], [-2.085, 7.615, 4.214], [2.085, 3.392, 4.214], [-6.256, 7.615, 4.214], [2.085, 10.169, 4.214], [2.085, 7.615, 4.214], [-2.085, 3.392, 4.214], [6.256, 7.615, 4.214], [-6.302, 6.752, 6.6], [2.075, 10.981, 6.633], [6.268, 6.738, 6.591], [-2.081, 10.963, 6.641], [-2.072, 6.779, 6.619], [-2.092, 4.222, 6.62], [2.098, 6.742, 6.58], [2.091, 4.192, 6.626], [-4.17, 10.066, 7.796], [-0.016, 3.37, 7.802], [0.01, 10.149, 7.87], [4.181, 7.644, 7.722], [-4.172, 3.434, 7.873], [-4.204, 7.522, 7.798], [0.044, 7.588, 7.792], [-0.029, 0.811, 7.847], [4.17, 6.623, 10.006], [0.053, 6.754, 10.079], [-4.197, 6.756, 10.127], [-8.38, 6.8, 10.156], [-0.008, 11.107, 10.26], [4.145, 4.122, 10.208], [0.008, 4.264, 10.204], [-4.146, 4.256, 10.307], [-2.053, 7.726, 10.851], [-2.08, 10.182, 11.312], [-1.987, 3.45, 11.41], [6.182, 7.651, 11.301], [2.031, 10.32, 11.419], [2.136, 7.775, 11.198], [-6.291, 7.622, 11.211], [2.055, 3.36, 11.294], [4.144, 8.442, 12.893], [-3.537, 4.914, 13.818], [-1.945, 7.522, 13.269], [6.496, 6.487, 13.654], [1.817, 4.518, 13.424], [-6.318, 6.463, 13.417], [1.54, 6.996, 13.521], [-0.461, 4.713, 14.329], [-2.19, 10.444, 14.124], [2.267, 10.39, 14.428], [-2.084, 2.43, 14.74], [3.711, 5.052, 14.956], [3.559, 7.942, 15.766], [0.593, 1.438, 15.423], [-2.182, 6.489, 16.205], [-0.045, 11.866, 15.787], [4.611, 10.68, 16.644], [-0.166, 8.792, 15.333], [-0.718, 3.474, 17.295], [0.972, 6.337, 16.849], [-4.309, 8.595, 15.111], [1.79, 9.76, 17.404], [5.692, 3.767, 17.025], [-5.583, 6.16, 16.367], [6.296, 7.135, 16.987], [-2.368, 5.235, 19.097], [-0.985, 8.238, 18.398], [2.384, 3.255, 17.513], [-0.169, 11.093, 19.24], [3.636, 5.997, 18.296], [0.732, 14.073, 18.422], [4.543, 8.962, 18.904], [0.619, 5.219, 19.654], [1.577, 8.195, 20.068], [-3.112, 10.214, 20.045], [2.924, 11.754, 19.492], [6.095, 6.419, 20.141], [-4.072, 7.744, 18.494], [-1.035, 2.546, 20.354], [-1.818, 7.461, 21.237], [-0.928, 10.24, 22.289], [3.156, 5.458, 21.333], [0.578, 13.17, 21.398], [4.213, 8.286, 21.725], [2.218, 2.436, 20.547], [5.202, 11.257, 21.993]]}}, {"contact_face": "(0001)", "contact_strains_percent": [-1.3, -6.7], "area_angstrom2": 113.1, "formula": "Cd51Mg86S58", "electron_barrier_eV": -0.05, "hole_barrier_eV": 2.22, "interface_energy_J_per_m2": -1.84, "k_mesh": [4, 4, 1], "largest_force_eV_per_angstrom": 0.076, "relaxation_settled": true, "thickest_mixed_layer_angstrom": 6.9, "contact_atoms": 86, "contact_atoms_over_3.6_angstrom_from_the_semiconductors": 27, "structure_from_the_learned_potential": {"lattice_angstrom": [[8.341, 6.778, 0.0], [-8.341, 6.778, 0.0], [0.648, -6.224, 41.34]], "species": ["Mg", "Cd", "Mg", "Mg", "Mg", "Mg", "Mg", "Mg", "Mg", "Mg", "Mg", "Mg", "Mg", "Mg", "Mg", "Cd", "Cd", "Cd", "Cd", "Mg", "Mg", "Mg", "Mg", "Mg", "Mg", "Mg", "S", "S", "Mg", "S", "Mg", "Mg", "Mg", "S", "S", "S", "S", "S", "Mg", "Mg", "S", "Mg", "Mg", "S", "S", "S", "S", "Cd", "Cd", "Cd", "Cd", "Cd", "S", "Cd", "S", "Cd", "S", "Cd", "S", "Cd", "S", "Cd", "S", "Cd", "S", "Cd", "S", "Cd", "S", "Cd", "S", "Cd", "S", "Cd", "S", "Cd", "S", "Cd", "S", "Cd", "S", "Cd", "S", "Cd", "S", "Cd", "S", "Cd", "S", "Cd", "S", "Cd", "S", "Cd", "S", "Cd", "S", "Cd", "S", "Cd", "S", "Cd", "S", "Cd", "S", "Cd", "S", "Cd", "S", "Cd", "S", "Cd", "S", "Cd", "S", "Cd", "Cd", "Cd", "Cd", "S", "S", "S", "S", "Mg", "S", "Mg", "Mg", "Mg", "S", "S", "S", "Mg", "S", "S", "Mg", "S", "Mg", "S", "Mg", "S", "Mg", "Mg", "Mg", "Mg", "Cd", "Mg", "Cd", "Mg", "Cd", "Mg", "Cd", "Cd", "Cd", "Mg", "Mg", "Mg", "Mg", "Mg", "Mg", "Mg", "Mg", "Mg", "Mg", "Mg", "Mg", "Mg", "Mg", "Mg", "Mg", "Mg", "Mg", "Mg", "Mg", "Mg", "Mg", "Mg", "Mg", "Mg", "Mg", "Mg", "Mg", "Mg", "Mg", "Mg", "Mg", "Mg", "Mg", "Mg", "Mg", "Mg", "Mg", "Mg", "Mg", "Mg", "Mg"], "cartesian_positions_angstrom": [[2.036, 7.398, -16.98], [3.329, 4.502, -16.876], [5.083, 6.95, -16.685], [-2.585, 5.496, -16.432], [-3.816, 8.428, -16.527], [-5.58, 5.943, -16.422], [-1.417, 2.627, -16.378], [-4.427, 3.054, -16.56], [-2.104, 10.828, -16.281], [1.579, 2.115, -16.339], [-8.557, 6.408, -16.338], [0.87, 10.27, -16.735], [0.471, 5.007, -16.099], [-0.856, 7.882, -15.674], [3.053, 6.031, -14.39], [-3.339, 6.982, -14.065], [5.994, 5.826, -14.036], [-0.514, 1.366, -13.923], [2.126, 8.844, -14.413], [4.941, 8.506, -13.925], [-6.114, 7.444, -13.689], [-1.656, 4.426, -13.657], [-3.899, 9.966, -13.569], [1.28, 3.629, -13.495], [-4.871, 4.522, -13.571], [-0.21, 10.637, -13.496], [-0.215, 8.164, -13.335], [-0.061, 4.377, -11.424], [-0.058, 0.009, -11.248], [4.179, 4.113, -11.193], [-0.007, 6.918, -11.245], [4.215, 6.61, -11.28], [-4.133, 6.768, -11.169], [-4.173, 4.276, -11.145], [0.019, 11.112, -11.084], [-6.286, 7.68, -10.269], [6.216, 7.663, -10.22], [2.155, 7.613, -10.271], [-2.088, 3.37, -10.148], [2.062, 3.382, -10.12], [-2.083, 7.658, -10.136], [-2.062, 10.137, -10.071], [2.107, 10.115, -10.118], [2.051, 4.21, -7.849], [-2.066, 4.184, -7.852], [-2.099, 10.988, -7.799], [2.088, 10.961, -7.829], [-6.267, 6.739, -7.823], [6.244, 6.768, -7.782], [2.088, 6.776, -7.817], [-2.087, 6.74, -7.735], [-0.007, 3.374, -6.582], [0.004, 0.818, -6.643], [-4.162, 3.394, -6.598], [4.162, 7.611, -6.628], [4.144, 3.388, -6.599], [-4.199, 7.602, -6.637], [-0.004, 10.172, -6.591], [0.012, 7.608, -6.63], [4.17, 6.781, -4.214], [4.17, 4.226, -4.214], [0.0, 6.781, -4.214], [0.0, 4.226, -4.214], [0.0, 0.003, -4.214], [0.0, 11.004, -4.214], [-4.17, 6.781, -4.214], [-4.17, 4.226, -4.214], [2.085, 3.392, -3.01], [-6.256, 7.615, -3.01], [-2.085, 3.392, -3.01], [6.256, 7.615, -3.01], [-2.085, 10.169, -3.01], [-2.085, 7.615, -3.01], [2.085, 10.169, -3.01], [2.085, 7.615, -3.01], [6.256, 6.781, -0.602], [-2.085, 11.004, -0.602], [2.085, 6.781, -0.602], [2.085, 4.226, -0.602], [-6.256, 6.781, -0.602], [2.085, 11.004, -0.602], [-2.085, 6.781, -0.602], [-2.085, 4.226, -0.602], [4.17, 3.392, 0.602], [-4.17, 7.615, 0.602], [0.0, 3.392, 0.602], [0.0, 0.837, 0.602], [0.0, 10.169, 0.602], [0.0, 7.615, 0.602], [-4.17, 3.392, 0.602], [4.17, 7.615, 0.602], [0.0, 0.003, 3.01], [0.0, 11.004, 3.01], [4.17, 6.781, 3.01], [4.17, 4.226, 3.01], [-4.17, 6.781, 3.01], [-4.17, 4.226, 3.01], [0.0, 6.781, 3.01], [0.0, 4.226, 3.01], [-2.085, 10.169, 4.214], [-2.085, 7.615, 4.214], [2.085, 3.392, 4.214], [-6.256, 7.615, 4.214], [2.085, 10.169, 4.214], [2.085, 7.615, 4.214], [-2.085, 3.392, 4.214], [6.256, 7.615, 4.214], [-6.251, 6.769, 6.586], [2.081, 10.988, 6.645], [6.257, 6.797, 6.592], [-2.051, 11.013, 6.607], [-2.081, 6.778, 6.594], [-2.13, 4.219, 6.636], [2.064, 6.799, 6.614], [2.07, 4.224, 6.635], [-4.141, 10.131, 7.688], [-0.042, 3.365, 7.759], [0.002, 10.15, 7.809], [-4.194, 3.394, 7.863], [4.174, 7.614, 7.808], [0.013, 0.809, 7.817], [-4.169, 7.582, 7.83], [-0.028, 7.597, 7.872], [4.255, 6.802, 10.099], [4.28, 4.304, 10.095], [-8.327, 6.786, 10.124], [-4.214, 6.787, 10.14], [-0.067, 6.779, 10.184], [-0.071, 4.306, 10.175], [-0.004, 11.037, 10.276], [-4.272, 4.284, 10.324], [2.114, 3.408, 10.891], [2.112, 7.574, 11.11], [6.324, 7.77, 11.126], [-2.092, 10.093, 11.149], [-6.272, 7.729, 11.169], [-2.126, 3.459, 11.258], [-2.173, 7.638, 11.328], [2.004, 10.041, 11.337], [2.406, 4.182, 13.155], [2.358, 6.624, 13.386], [-1.334, 1.246, 13.515], [-3.088, 7.081, 13.683], [-6.354, 7.575, 13.676], [0.082, 11.908, 14.089], [-5.266, 4.586, 14.125], [-2.42, 4.184, 14.29], [-3.986, 10.037, 14.276], [1.137, 9.199, 14.377], [0.313, 3.809, 14.23], [5.572, 5.821, 14.566], [4.246, 8.532, 14.546], [-0.354, 6.722, 14.623], [0.09, 0.194, 16.454], [2.469, 7.899, 16.853], [-2.226, 5.931, 16.778], [-5.216, 6.471, 16.534], [-1.659, 11.258, 16.913], [1.952, 2.575, 16.648], [3.726, 5.009, 16.875], [-1.066, 3.01, 16.875], [1.3, 10.877, 16.918], [-0.482, 8.43, 16.953], [-3.419, 8.799, 16.874], [-4.047, 3.552, 16.881], [5.508, 7.413, 17.062], [0.764, 5.428, 16.972], [-2.342, 4.165, 19.533], [-0.594, 6.64, 19.532], [1.204, 9.065, 19.618], [-1.119, 1.283, 19.689], [0.596, 3.731, 19.434], [2.397, 6.153, 19.532], [4.191, 8.538, 19.544], [-6.541, 7.562, 19.152], [3.562, 3.227, 19.414], [5.375, 5.628, 19.596], [-5.329, 4.654, 19.413], [-3.568, 7.072, 19.378], [-1.778, 9.544, 19.552], [0.044, 11.982, 19.696], [-4.169, 3.409, 22.087], [-2.419, 5.858, 22.108], [-0.613, 8.312, 22.241], [5.366, 7.308, 22.206], [-1.143, 2.962, 22.44], [0.54, 5.424, 22.131], [2.37, 7.8, 22.264], [0.04, 0.118, 22.603], [1.746, 2.461, 21.823], [3.527, 4.889, 22.164], [1.198, 10.738, 22.384], [-5.417, 6.345, 21.85], [-3.61, 8.781, 22.03], [-1.788, 11.213, 22.254]]}, "structure_relaxed_in_r2scan": {"lattice_angstrom": [[8.341, 6.778, 0.0], [-8.341, 6.778, 0.0], [0.64, -6.201, 41.341]], "species": ["Mg", "Cd", "Mg", "Mg", "Mg", "Mg", "Mg", "Mg", "Mg", "Mg", "Mg", "Mg", "Mg", "Mg", "Mg", "Cd", "Cd", "Cd", "Cd", "Mg", "Mg", "Mg", "Mg", "Mg", "Mg", "Mg", "S", "S", "Mg", "S", "Mg", "Mg", "Mg", "S", "S", "S", "S", "S", "Mg", "Mg", "S", "Mg", "Mg", "S", "S", "S", "S", "Cd", "Cd", "Cd", "Cd", "Cd", "S", "Cd", "S", "Cd", "S", "Cd", "S", "Cd", "S", "Cd", "S", "Cd", "S", "Cd", "S", "Cd", "S", "Cd", "S", "Cd", "S", "Cd", "S", "Cd", "S", "Cd", "S", "Cd", "S", "Cd", "S", "Cd", "S", "Cd", "S", "Cd", "S", "Cd", "S", "Cd", "S", "Cd", "S", "Cd", "S", "Cd", "S", "Cd", "S", "Cd", "S", "Cd", "S", "Cd", "S", "Cd", "S", "Cd", "S", "Cd", "S", "Cd", "S", "Cd", "Cd", "Cd", "Cd", "S", "S", "S", "S", "Mg", "S", "Mg", "Mg", "Mg", "S", "S", "S", "Mg", "S", "S", "Mg", "S", "Mg", "S", "Mg", "S", "Mg", "Mg", "Mg", "Mg", "Cd", "Mg", "Cd", "Mg", "Cd", "Mg", "Cd", "Cd", "Cd", "Mg", "Mg", "Mg", "Mg", "Mg", "Mg", "Mg", "Mg", "Mg", "Mg", "Mg", "Mg", "Mg", "Mg", "Mg", "Mg", "Mg", "Mg", "Mg", "Mg", "Mg", "Mg", "Mg", "Mg", "Mg", "Mg", "Mg", "Mg", "Mg", "Mg", "Mg", "Mg", "Mg", "Mg", "Mg", "Mg", "Mg", "Mg", "Mg", "Mg", "Mg", "Mg"], "cartesian_positions_angstrom": [[2.027, 7.392, -16.986], [3.287, 4.48, -16.946], [5.067, 6.939, -16.716], [-2.578, 5.494, -16.465], [-3.82, 8.433, -16.544], [-5.577, 5.92, -16.406], [-1.422, 2.635, -16.429], [-4.422, 3.052, -16.577], [-2.118, 10.839, -16.29], [1.571, 2.122, -16.363], [-8.567, 6.409, -16.377], [0.853, 10.262, -16.758], [0.466, 5.012, -16.137], [-0.851, 7.887, -15.658], [3.061, 5.987, -14.432], [-3.323, 6.987, -14.054], [6.028, 5.836, -14.029], [-0.512, 1.382, -13.92], [2.108, 8.846, -14.371], [4.944, 8.52, -13.97], [-6.104, 7.474, -13.713], [-1.644, 4.407, -13.711], [-3.934, 10.008, -13.517], [1.276, 3.644, -13.468], [-4.847, 4.506, -13.541], [-0.208, 10.664, -13.468], [-0.246, 8.203, -13.301], [-0.045, 4.401, -11.345], [-0.07, 0.021, -11.297], [4.203, 4.126, -11.098], [0.005, 6.923, -11.246], [4.227, 6.602, -11.312], [-4.114, 6.795, -11.184], [-4.192, 4.322, -11.08], [0.021, 11.127, -11.04], [-6.289, 7.688, -10.266], [6.214, 7.68, -10.217], [2.171, 7.627, -10.264], [-2.092, 3.392, -10.173], [2.058, 3.394, -10.127], [-2.069, 7.672, -10.114], [-2.041, 10.149, -10.057], [2.102, 10.127, -10.126], [2.056, 4.211, -7.831], [-2.067, 4.183, -7.844], [-2.092, 11.0, -7.767], [2.088, 10.962, -7.812], [-6.267, 6.742, -7.867], [6.248, 6.78, -7.82], [2.094, 6.777, -7.851], [-2.088, 6.74, -7.756], [-0.005, 3.366, -6.603], [0.008, 0.815, -6.625], [-4.159, 3.385, -6.62], [4.162, 7.605, -6.612], [4.147, 3.379, -6.621], [-4.201, 7.596, -6.619], [0.002, 10.16, -6.607], [0.018, 7.601, -6.614], [4.17, 6.781, -4.214], [4.17, 4.226, -4.214], [0.0, 6.781, -4.214], [0.0, 4.226, -4.214], [0.0, 0.003, -4.214], [0.0, 11.004, -4.214], [-4.17, 6.781, -4.214], [-4.17, 4.226, -4.214], [2.085, 3.392, -3.01], [-6.256, 7.615, -3.01], [-2.085, 3.392, -3.01], [6.256, 7.615, -3.01], [-2.085, 10.169, -3.01], [-2.085, 7.615, -3.01], [2.085, 10.169, -3.01], [2.085, 7.615, -3.01], [6.256, 6.781, -0.602], [-2.085, 11.004, -0.602], [2.085, 6.781, -0.602], [2.085, 4.226, -0.602], [-6.256, 6.781, -0.602], [2.085, 11.004, -0.602], [-2.085, 6.781, -0.602], [-2.085, 4.226, -0.602], [4.17, 3.392, 0.602], [-4.17, 7.615, 0.602], [0.0, 3.392, 0.602], [0.0, 0.837, 0.602], [0.0, 10.169, 0.602], [0.0, 7.615, 0.602], [-4.17, 3.392, 0.602], [4.17, 7.615, 0.602], [0.0, 0.003, 3.01], [0.0, 11.004, 3.01], [4.17, 6.781, 3.01], [4.17, 4.226, 3.01], [-4.17, 6.781, 3.01], [-4.17, 4.226, 3.01], [0.0, 6.781, 3.01], [0.0, 4.226, 3.01], [-2.085, 10.169, 4.214], [-2.085, 7.615, 4.214], [2.085, 3.392, 4.214], [-6.256, 7.615, 4.214], [2.085, 10.169, 4.214], [2.085, 7.615, 4.214], [-2.085, 3.392, 4.214], [6.256, 7.615, 4.214], [-6.257, 6.76, 6.61], [2.072, 10.983, 6.634], [6.26, 6.79, 6.615], [-2.044, 11.01, 6.593], [-2.086, 6.775, 6.618], [-2.133, 4.219, 6.617], [2.066, 6.792, 6.643], [2.068, 4.221, 6.624], [-4.132, 10.142, 7.732], [-0.052, 3.366, 7.791], [-0.004, 10.167, 7.875], [-4.197, 3.402, 7.895], [4.181, 7.622, 7.797], [0.009, 0.806, 7.819], [-4.179, 7.584, 7.82], [-0.031, 7.608, 7.851], [4.266, 6.801, 10.104], [4.294, 4.31, 10.094], [-8.337, 6.783, 10.15], [-4.221, 6.797, 10.153], [-0.091, 6.791, 10.181], [-0.09, 4.318, 10.168], [-0.027, 11.039, 10.303], [-4.276, 4.291, 10.313], [2.11, 3.426, 10.874], [2.103, 7.579, 11.011], [6.32, 7.773, 11.129], [-2.111, 10.129, 11.307], [-6.287, 7.755, 11.121], [-2.139, 3.459, 11.295], [-2.184, 7.655, 11.269], [2.003, 10.026, 11.349], [2.394, 4.242, 13.106], [2.292, 6.677, 13.311], [-1.326, 1.238, 13.562], [-3.073, 7.104, 13.653], [-6.338, 7.512, 13.641], [0.07, 11.92, 14.123], [-5.241, 4.599, 14.151], [-2.396, 4.153, 14.274], [-4.07, 9.983, 14.282], [1.116, 9.182, 14.37], [0.378, 3.812, 14.301], [5.515, 5.767, 14.473], [4.195, 8.508, 14.506], [-0.357, 6.721, 14.628], [0.108, 0.204, 16.498], [2.483, 7.895, 16.884], [-2.211, 5.938, 16.786], [-5.2, 6.466, 16.564], [-1.652, 11.276, 16.926], [1.972, 2.573, 16.707], [3.725, 5.008, 16.889], [-1.047, 3.0, 16.912], [1.313, 10.875, 16.938], [-0.469, 8.426, 16.971], [-3.407, 8.808, 16.914], [-4.026, 3.548, 16.887], [5.515, 7.417, 17.022], [0.772, 5.454, 16.998], [-2.332, 4.168, 19.54], [-0.598, 6.634, 19.53], [1.215, 9.059, 19.624], [-1.117, 1.272, 19.669], [0.604, 3.716, 19.415], [2.397, 6.151, 19.557], [4.196, 8.533, 19.508], [-6.54, 7.554, 19.161], [3.577, 3.226, 19.432], [5.385, 5.637, 19.57], [-5.318, 4.656, 19.39], [-3.566, 7.073, 19.395], [-1.773, 9.551, 19.542], [0.045, 11.986, 19.695], [-4.176, 3.405, 22.035], [-2.416, 5.873, 22.083], [-0.616, 8.324, 22.221], [5.377, 7.307, 22.165], [-1.136, 2.96, 22.445], [0.534, 5.424, 22.096], [2.366, 7.802, 22.268], [0.034, 0.133, 22.571], [1.751, 2.48, 21.811], [3.537, 4.898, 22.156], [1.204, 10.738, 22.366], [-5.418, 6.361, 21.826], [-3.601, 8.805, 22.018], [-1.781, 11.228, 22.215]]}}, {"contact_face": "(0001)", "contact_strains_percent": [6.5, 0.9], "area_angstrom2": 113.1, "formula": "Cd50Mg65S60", "electron_barrier_eV": -0.22, "hole_barrier_eV": 2.38, "interface_energy_J_per_m2": -1.56, "rough_electron_barriers_at_the_semiconductors_upper_and_lower_faces_from_the_field_in_its_middle_eV": [-0.09, -0.34], "depth_of_the_deepest_atom_whose_bonding_differs_from_the_bulks_angstrom": 3.4, "k_mesh": [4, 2, 1], "largest_force_eV_per_angstrom": 0.029, "relaxation_settled": true, "thickest_mixed_layer_angstrom": 5.2, "contact_atoms": 65, "contact_atoms_over_3.6_angstrom_from_the_semiconductors": 14, "structure_from_the_learned_potential": {"lattice_angstrom": [[0.0, 6.778, 0.0], [-16.681, 0.0, 0.0], [-5.144, -1.616, 37.703]], "species": ["Mg", "Mg", "Mg", "Mg", "Mg", "Mg", "Mg", "Mg", "Mg", "Mg", "Mg", "Mg", "S", "S", "S", "S", "S", "Cd", "Mg", "Mg", "Mg", "Mg", "Mg", "Mg", "Mg", "Mg", "S", "S", "Cd", "S", "S", "Cd", "Cd", "S", "Mg", "Mg", "Mg", "Cd", "S", "S", "Cd", "Cd", "S", "S", "Cd", "Cd", "S", "Cd", "S", "Cd", "S", "Cd", "S", "Cd", "S", "Cd", "S", "Cd", "S", "Cd", "S", "Cd", "S", "Cd", "S", "Cd", "S", "Cd", "S", "Cd", "S", "Cd", "S", "Cd", "S", "Cd", "S", "Cd", "S", "Cd", "S", "Cd", "S", "Cd", "S", "Cd", "S", "Cd", "S", "Cd", "S", "Cd", "S", "Cd", "S", "Cd", "S", "Cd", "S", "Cd", "S", "Cd", "S", "Cd", "S", "Cd", "S", "Cd", "S", "S", "Cd", "Cd", "S", "Cd", "S", "Cd", "S", "Cd", "Mg", "S", "Mg", "S", "Mg", "S", "S", "Mg", "S", "Mg", "S", "Mg", "Mg", "S", "S", "Mg", "Mg", "Cd", "Mg", "S", "S", "Mg", "Mg", "Cd", "Mg", "Mg", "Mg", "Mg", "Mg", "Cd", "Mg", "Cd", "Cd", "Mg", "Mg", "Mg", "Mg", "Mg", "Mg", "Mg", "Mg", "Mg", "Mg", "Mg", "Mg", "Mg", "Mg", "Mg", "Mg", "Mg", "Mg", "Mg", "Mg", "Mg", "Mg", "Mg", "Mg"], "cartesian_positions_angstrom": [[-1.434, 1.94, -15.714], [-12.493, 5.441, -15.693], [-1.33, 5.456, -15.524], [-9.709, 0.358, -15.44], [-9.821, 3.82, -15.442], [-7.16, 2.039, -15.278], [-4.264, 3.46, -15.341], [-7.06, 5.335, -15.282], [-4.188, 0.152, -15.259], [-15.188, 3.673, -15.052], [-12.419, 2.229, -15.238], [-15.192, 0.445, -15.057], [-3.139, 5.059, -13.798], [-13.016, 0.22, -13.783], [-16.754, 2.041, -13.666], [-16.226, 5.461, -13.645], [-5.307, 1.652, -13.53], [-8.945, 5.406, -13.086], [-9.818, 2.213, -12.932], [-11.814, 4.688, -12.889], [-1.176, 3.964, -12.64], [-6.003, 4.048, -12.557], [-7.214, 0.617, -12.054], [-16.522, 0.37, -11.809], [-12.745, 1.68, -11.734], [-3.923, 1.145, -11.355], [-8.009, 2.927, -11.224], [-4.219, 3.544, -10.86], [-10.387, 6.669, -10.971], [-1.885, 0.198, -10.429], [-14.746, 1.182, -10.356], [-16.216, 3.44, -10.205], [-12.692, 4.795, -10.2], [-5.799, 0.233, -10.106], [-2.271, 4.589, -9.9], [-10.125, 2.602, -9.863], [-6.127, 2.64, -9.595], [-10.469, -0.021, -8.169], [-14.546, 4.308, -8.104], [-10.455, 4.046, -7.935], [-14.56, 0.126, -7.962], [-2.0, 0.147, -7.733], [-6.346, 3.962, -7.622], [-2.053, 4.322, -7.554], [-6.275, 6.479, -7.631], [-8.501, 3.207, -6.486], [-8.408, 0.662, -6.688], [-4.153, 3.321, -6.53], [-4.171, 0.781, -6.651], [-16.516, 3.485, -6.607], [-16.581, 0.928, -6.636], [-12.562, 3.349, -6.611], [-12.478, 0.79, -6.683], [-4.17, 0.003, -4.214], [-4.17, 4.226, -4.214], [-16.681, 0.003, -4.214], [-16.681, 4.226, -4.214], [-12.511, 0.003, -4.214], [-12.511, 4.226, -4.214], [-8.341, 0.003, -4.214], [-8.341, 4.226, -4.214], [-6.256, 3.392, -3.01], [-6.256, 0.837, -3.01], [-2.085, 3.392, -3.01], [-2.085, 0.837, -3.01], [-14.596, 3.392, -3.01], [-14.596, 0.837, -3.01], [-10.426, 3.392, -3.01], [-10.426, 0.837, -3.01], [-2.085, 0.003, -0.602], [-2.085, 4.226, -0.602], [-14.596, 0.003, -0.602], [-14.596, 4.226, -0.602], [-10.426, 0.003, -0.602], [-10.426, 4.226, -0.602], [-6.256, 0.003, -0.602], [-6.256, 4.226, -0.602], [-4.17, 3.392, 0.602], [-4.17, 0.837, 0.602], [-16.681, 3.392, 0.602], [-16.681, 0.837, 0.602], [-12.511, 3.392, 0.602], [-12.511, 0.837, 0.602], [-8.341, 3.392, 0.602], [-8.341, 0.837, 0.602], [-16.681, 0.003, 3.01], [-16.681, 4.226, 3.01], [-12.511, 0.003, 3.01], [-12.511, 4.226, 3.01], [-8.341, 0.003, 3.01], [-8.341, 4.226, 3.01], [-4.17, 0.003, 3.01], [-4.17, 4.226, 3.01], [-2.085, 3.392, 4.214], [-2.085, 0.837, 4.214], [-14.596, 3.392, 4.214], [-14.596, 0.837, 4.214], [-10.426, 3.392, 4.214], [-10.426, 0.837, 4.214], [-6.256, 3.392, 4.214], [-6.256, 0.837, 4.214], [-14.652, -0.042, 6.51], [-14.601, 4.197, 6.641], [-10.34, 0.005, 6.602], [-10.38, 4.205, 6.656], [-6.339, -0.002, 6.674], [-6.242, 4.208, 6.616], [-2.183, -0.035, 6.563], [-2.077, 4.194, 6.667], [-12.548, 0.914, 7.579], [-4.193, 3.299, 7.733], [-16.664, 3.388, 7.806], [-0.044, 0.843, 7.727], [-8.314, 3.345, 7.87], [-4.166, 0.712, 7.94], [-12.455, 3.428, 7.982], [-8.37, 0.79, 8.039], [-12.859, 5.866, 9.241], [-16.558, 6.718, 9.893], [-7.777, 4.494, 10.108], [-3.564, 1.074, 10.305], [-3.986, 3.517, 10.343], [-8.907, -0.033, 10.41], [-16.596, 4.295, 10.4], [-10.909, 1.878, 10.586], [-12.222, 3.85, 11.015], [-14.372, 0.41, 11.078], [-6.14, 3.251, 11.364], [-1.312, 1.194, 11.464], [-9.227, 3.254, 11.636], [-1.98, 3.772, 11.683], [-10.559, 5.4, 11.93], [-7.569, 1.324, 12.119], [-15.732, 2.275, 11.982], [-12.028, 0.548, 12.278], [-4.761, 6.504, 12.453], [-15.488, 5.436, 12.426], [-13.783, 3.657, 12.948], [-6.045, 4.237, 13.628], [-1.416, 1.735, 14.031], [-7.534, 2.252, 14.442], [-1.33, 5.315, 14.38], [-3.808, 3.732, 14.675], [-12.818, 5.441, 14.827], [-7.839, 5.707, 14.512], [-12.813, 2.108, 14.87], [-15.679, 3.574, 14.852], [-10.369, 0.552, 14.96], [-15.526, 0.358, 14.907], [-3.827, 0.533, 15.087], [-10.139, 3.729, 14.98], [-6.512, 3.823, 17.125], [-6.409, 0.454, 16.974], [-9.277, 5.533, 17.224], [-12.009, 3.777, 17.368], [-9.187, 2.058, 17.259], [-12.067, 0.37, 17.431], [-14.864, 5.406, 17.297], [-1.06, 3.794, 17.118], [-14.836, 2.065, 17.316], [-1.078, 0.398, 17.032], [-3.727, 5.467, 17.344], [-3.734, 2.179, 17.434], [-8.561, 3.784, 19.728], [-8.583, 0.336, 19.81], [-11.326, 5.452, 19.975], [-14.097, 3.796, 19.796], [-11.301, 2.072, 19.934], [-14.096, 0.424, 19.8], [-16.916, 5.589, 19.677], [-3.063, 3.836, 19.922], [-16.926, 2.079, 19.638], [-3.025, 0.419, 20.001], [-5.768, 5.472, 19.669], [-5.808, 2.111, 19.725]]}, "structure_relaxed_in_r2scan": {"lattice_angstrom": [[0.0, 6.778, 0.0], [-16.681, 0.0, 0.0], [-5.153, -1.633, 37.697]], "species": ["Mg", "Mg", "Mg", "Mg", "Mg", "Mg", "Mg", "Mg", "Mg", "Mg", "Mg", "Mg", "S", "S", "S", "S", "S", "Cd", "Mg", "Mg", "Mg", "Mg", "Mg", "Mg", "Mg", "Mg", "S", "S", "Cd", "S", "S", "Cd", "Cd", "S", "Mg", "Mg", "Mg", "Cd", "S", "S", "Cd", "Cd", "S", "S", "Cd", "Cd", "S", "Cd", "S", "Cd", "S", "Cd", "S", "Cd", "S", "Cd", "S", "Cd", "S", "Cd", "S", "Cd", "S", "Cd", "S", "Cd", "S", "Cd", "S", "Cd", "S", "Cd", "S", "Cd", "S", "Cd", "S", "Cd", "S", "Cd", "S", "Cd", "S", "Cd", "S", "Cd", "S", "Cd", "S", "Cd", "S", "Cd", "S", "Cd", "S", "Cd", "S", "Cd", "S", "Cd", "S", "Cd", "S", "Cd", "S", "Cd", "S", "Cd", "S", "S", "Cd", "Cd", "S", "Cd", "S", "Cd", "S", "Cd", "Mg", "S", "Mg", "S", "Mg", "S", "S", "Mg", "S", "Mg", "S", "Mg", "Mg", "S", "S", "Mg", "Mg", "Cd", "Mg", "S", "S", "Mg", "Mg", "Cd", "Mg", "Mg", "Mg", "Mg", "Mg", "Cd", "Mg", "Cd", "Cd", "Mg", "Mg", "Mg", "Mg", "Mg", "Mg", "Mg", "Mg", "Mg", "Mg", "Mg", "Mg", "Mg", "Mg", "Mg", "Mg", "Mg", "Mg", "Mg", "Mg", "Mg", "Mg", "Mg", "Mg"], "cartesian_positions_angstrom": [[-1.435, 1.965, -15.686], [-12.513, 5.471, -15.734], [-1.297, 5.498, -15.526], [-9.724, 0.391, -15.496], [-9.829, 3.823, -15.484], [-7.14, 2.029, -15.3], [-4.256, 3.509, -15.367], [-7.068, 5.325, -15.311], [-4.164, 0.217, -15.293], [-15.291, 3.644, -15.111], [-12.473, 2.22, -15.26], [-15.213, 0.446, -15.123], [-3.131, 5.104, -13.839], [-13.018, 0.188, -13.783], [-16.836, 2.023, -13.591], [-16.193, 5.46, -13.624], [-5.33, 1.608, -13.483], [-8.958, 5.43, -13.136], [-9.768, 2.216, -12.961], [-11.845, 4.663, -12.936], [-1.2, 4.005, -12.688], [-6.045, 4.009, -12.594], [-7.232, 0.569, -11.988], [-16.518, 0.341, -11.799], [-12.765, 1.714, -11.787], [-3.916, 1.166, -11.361], [-8.0, 2.891, -11.19], [-4.217, 3.559, -10.874], [-10.401, 6.653, -11.02], [-1.887, 0.193, -10.414], [-14.748, 1.181, -10.358], [-16.223, 3.417, -10.245], [-12.746, 4.791, -10.242], [-5.759, 0.259, -10.072], [-2.271, 4.582, -9.904], [-10.146, 2.56, -9.886], [-6.115, 2.663, -9.608], [-10.406, 0.005, -8.22], [-14.549, 4.309, -8.085], [-10.451, 4.054, -7.967], [-14.527, 0.125, -7.98], [-1.978, 0.152, -7.755], [-6.339, 3.974, -7.62], [-2.056, 4.325, -7.551], [-6.264, 6.498, -7.648], [-8.51, 3.219, -6.52], [-8.374, 0.674, -6.649], [-4.157, 3.32, -6.542], [-4.144, 0.784, -6.633], [-16.514, 3.484, -6.624], [-16.562, 0.925, -6.629], [-12.545, 3.347, -6.641], [-12.464, 0.79, -6.664], [-4.17, 0.003, -4.214], [-4.17, 4.226, -4.214], [-16.681, 0.003, -4.214], [-16.681, 4.226, -4.214], [-12.511, 0.003, -4.214], [-12.511, 4.226, -4.214], [-8.341, 0.003, -4.214], [-8.341, 4.226, -4.214], [-6.256, 3.392, -3.01], [-6.256, 0.837, -3.01], [-2.085, 3.392, -3.01], [-2.085, 0.837, -3.01], [-14.596, 3.392, -3.01], [-14.596, 0.837, -3.01], [-10.426, 3.392, -3.01], [-10.426, 0.837, -3.01], [-2.085, 0.003, -0.602], [-2.085, 4.226, -0.602], [-14.596, 0.003, -0.602], [-14.596, 4.226, -0.602], [-10.426, 0.003, -0.602], [-10.426, 4.226, -0.602], [-6.256, 0.003, -0.602], [-6.256, 4.226, -0.602], [-4.17, 3.392, 0.602], [-4.17, 0.837, 0.602], [-16.681, 3.392, 0.602], [-16.681, 0.837, 0.602], [-12.511, 3.392, 0.602], [-12.511, 0.837, 0.602], [-8.341, 3.392, 0.602], [-8.341, 0.837, 0.602], [-16.681, 0.003, 3.01], [-16.681, 4.226, 3.01], [-12.511, 0.003, 3.01], [-12.511, 4.226, 3.01], [-8.341, 0.003, 3.01], [-8.341, 4.226, 3.01], [-4.17, 0.003, 3.01], [-4.17, 4.226, 3.01], [-2.085, 3.392, 4.214], [-2.085, 0.837, 4.214], [-14.596, 3.392, 4.214], [-14.596, 0.837, 4.214], [-10.426, 3.392, 4.214], [-10.426, 0.837, 4.214], [-6.256, 3.392, 4.214], [-6.256, 0.837, 4.214], [-14.63, -0.036, 6.535], [-14.622, 4.21, 6.61], [-10.343, 0.017, 6.623], [-10.382, 4.223, 6.635], [-6.334, -0.003, 6.702], [-6.249, 4.211, 6.602], [-2.162, -0.029, 6.585], [-2.069, 4.202, 6.651], [-12.54, 0.941, 7.572], [-4.192, 3.341, 7.758], [-16.659, 3.417, 7.875], [-0.029, 0.86, 7.716], [-8.333, 3.368, 7.902], [-4.161, 0.747, 7.906], [-12.48, 3.476, 7.997], [-8.367, 0.809, 8.034], [-12.814, 5.919, 9.296], [-16.525, 6.75, 9.901], [-7.752, 4.507, 10.098], [-3.57, 1.074, 10.292], [-3.979, 3.514, 10.334], [-8.888, -0.022, 10.424], [-16.595, 4.33, 10.383], [-10.893, 1.865, 10.596], [-12.232, 3.795, 11.0], [-14.358, 0.419, 11.087], [-6.132, 3.256, 11.379], [-1.305, 1.24, 11.412], [-9.222, 3.27, 11.629], [-1.969, 3.783, 11.706], [-10.593, 5.398, 11.786], [-7.581, 1.354, 12.102], [-15.719, 2.274, 12.042], [-11.967, 0.558, 12.335], [-4.667, 6.462, 12.452], [-15.498, 5.448, 12.455], [-13.745, 3.675, 12.946], [-6.036, 4.206, 13.646], [-1.415, 1.696, 14.016], [-7.535, 2.207, 14.462], [-1.35, 5.318, 14.336], [-3.813, 3.683, 14.727], [-12.852, 5.447, 14.854], [-7.759, 5.686, 14.632], [-12.833, 2.12, 14.91], [-15.714, 3.564, 14.864], [-10.391, 0.512, 15.029], [-15.58, 0.346, 14.918], [-3.76, 0.496, 15.125], [-10.165, 3.796, 14.99], [-6.491, 3.81, 17.183], [-6.384, 0.472, 17.02], [-9.304, 5.544, 17.264], [-12.034, 3.787, 17.381], [-9.227, 2.083, 17.254], [-12.078, 0.386, 17.466], [-14.887, 5.397, 17.296], [-1.087, 3.788, 17.107], [-14.874, 2.047, 17.34], [-1.125, 0.397, 17.028], [-3.73, 5.441, 17.367], [-3.719, 2.169, 17.462], [-8.515, 3.782, 19.717], [-8.557, 0.352, 19.814], [-11.325, 5.459, 19.95], [-14.113, 3.81, 19.78], [-11.294, 2.077, 19.921], [-14.088, 0.437, 19.8], [-16.911, 5.618, 19.648], [-3.059, 3.821, 19.875], [-16.948, 2.073, 19.619], [-3.006, 0.424, 19.95], [-5.737, 5.487, 19.683], [-5.761, 2.105, 19.748]]}}, {"contact_face": "(10-10)", "contact_strains_percent": [3.6, -4.9], "area_angstrom2": 113.1, "formula": "Cd53Mg69S63", "electron_barrier_eV": -0.25, "hole_barrier_eV": 2.41, "interface_energy_J_per_m2": -1.49, "depth_of_the_deepest_atom_whose_bonding_differs_from_the_bulks_angstrom": 3.5, "k_mesh": [4, 2, 1], "largest_force_eV_per_angstrom": 0.103, "relaxation_settled": true, "thickest_mixed_layer_angstrom": 5.8, "contact_atoms": 69, "contact_atoms_over_3.6_angstrom_from_the_semiconductors": 28, "structure_from_the_learned_potential": {"lattice_angstrom": [[8.341, 0.0, 0.0], [0.0, 13.555, 0.0], [4.652, 3.786, 39.645]], "species": ["Mg", "Mg", "Mg", "Mg", "Mg", "Mg", "Mg", "Mg", "S", "Mg", "Mg", "Mg", "S", "S", "S", "S", "Mg", "Mg", "Mg", "Mg", "Mg", "S", "Mg", "S", "Mg", "Cd", "Cd", "Cd", "S", "Mg", "S", "Cd", "S", "Mg", "Cd", "S", "S", "S", "S", "Cd", "Cd", "Cd", "Cd", "S", "Cd", "S", "Cd", "S", "Cd", "S", "Cd", "S", "Cd", "S", "Cd", "S", "Cd", "S", "Cd", "S", "Cd", "S", "Cd", "S", "Cd", "S", "Cd", "S", "Cd", "S", "Cd", "S", "Cd", "S", "Cd", "S", "Cd", "S", "Cd", "S", "Cd", "S", "Cd", "S", "Cd", "S", "Cd", "S", "Cd", "S", "Cd", "S", "Cd", "S", "Cd", "S", "Cd", "S", "Cd", "S", "Cd", "S", "Cd", "S", "Cd", "S", "Cd", "Cd", "Cd", "Cd", "S", "S", "S", "S", "Mg", "S", "Cd", "S", "Cd", "S", "S", "Cd", "Cd", "Mg", "Cd", "Mg", "S", "S", "S", "Cd", "Mg", "S", "Mg", "S", "Cd", "S", "S", "Mg", "Mg", "Mg", "Mg", "S", "S", "Cd", "Mg", "Mg", "Mg", "Mg", "Mg", "Cd", "Mg", "Mg", "Mg", "Mg", "Mg", "Mg", "Mg", "Mg", "Mg", "Mg", "Mg", "Mg", "Mg", "Mg", "Mg", "Mg", "Mg", "Mg", "Mg", "Mg", "Mg", "Mg", "Mg", "Mg", "Mg", "Mg", "Mg", "Mg", "Mg", "Mg", "Mg", "Mg", "Mg", "Mg", "Mg"], "cartesian_positions_angstrom": [[2.853, 10.74, -16.116], [4.148, 4.795, -15.799], [6.203, 6.851, -15.329], [1.904, 2.779, -15.469], [5.174, 12.634, -15.663], [0.568, 8.645, -15.381], [7.638, 0.992, -15.546], [2.034, 13.046, -14.189], [1.522, 10.566, -13.998], [3.215, 6.676, -13.641], [0.446, 5.015, -13.504], [7.369, 11.298, -13.587], [7.734, 7.337, -13.434], [4.865, 11.899, -13.199], [8.135, 0.163, -13.231], [3.146, 1.615, -13.249], [4.311, 3.821, -13.049], [3.727, 9.708, -13.118], [5.798, 7.089, -11.803], [1.183, 1.732, -11.852], [4.139, 0.056, -11.567], [8.162, 3.66, -11.547], [0.567, 8.287, -11.444], [7.798, 10.542, -11.145], [7.774, 12.95, -10.887], [3.288, 8.208, -10.801], [3.473, 5.412, -10.785], [5.512, 3.371, -10.4], [1.891, 13.382, -10.315], [1.861, 10.745, -10.135], [5.929, 0.726, -10.1], [5.446, 9.737, -9.982], [7.423, 6.998, -9.972], [0.019, 4.804, -9.437], [2.333, 7.008, -8.32], [1.991, 4.297, -8.044], [6.343, 4.166, -7.924], [6.202, 10.928, -7.792], [2.045, 10.89, -7.721], [6.079, 13.47, -7.65], [6.412, 6.798, -7.59], [2.03, 13.421, -7.636], [4.161, 10.074, -6.546], [4.248, 7.535, -6.64], [4.1, 3.528, -6.662], [4.04, 0.947, -6.599], [-0.072, 10.043, -6.554], [0.279, 7.541, -6.629], [0.098, 3.333, -6.544], [-0.087, 0.802, -6.65], [0.0, 0.003, -4.214], [0.0, 11.004, -4.214], [0.0, 6.781, -4.214], [0.0, 4.226, -4.214], [4.17, 0.003, -4.214], [4.17, 11.004, -4.214], [4.17, 6.781, -4.214], [4.17, 4.226, -4.214], [6.256, 10.169, -3.01], [6.256, 7.615, -3.01], [6.256, 3.392, -3.01], [6.256, 0.837, -3.01], [2.085, 10.169, -3.01], [2.085, 7.615, -3.01], [2.085, 3.392, -3.01], [2.085, 0.837, -3.01], [2.085, 0.003, -0.602], [2.085, 11.004, -0.602], [2.085, 6.781, -0.602], [2.085, 4.226, -0.602], [6.256, 0.003, -0.602], [6.256, 11.004, -0.602], [6.256, 6.781, -0.602], [6.256, 4.226, -0.602], [0.0, 10.169, 0.602], [0.0, 7.615, 0.602], [0.0, 3.392, 0.602], [0.0, 0.837, 0.602], [4.17, 10.169, 0.602], [4.17, 7.615, 0.602], [4.17, 3.392, 0.602], [4.17, 0.837, 0.602], [4.17, 0.003, 3.01], [4.17, 11.004, 3.01], [4.17, 6.781, 3.01], [4.17, 4.226, 3.01], [0.0, 0.003, 3.01], [0.0, 11.004, 3.01], [0.0, 6.781, 3.01], [0.0, 4.226, 3.01], [2.085, 10.169, 4.214], [2.085, 7.615, 4.214], [2.085, 3.392, 4.214], [2.085, 0.837, 4.214], [6.256, 10.169, 4.214], [6.256, 7.615, 4.214], [6.256, 3.392, 4.214], [6.256, 0.837, 4.214], [6.198, 0.088, 6.528], [6.254, 11.063, 6.965], [6.25, 6.683, 6.558], [6.251, 4.128, 6.633], [2.078, -0.009, 6.595], [2.082, 10.969, 6.648], [2.119, 6.67, 6.554], [2.096, 4.12, 6.638], [4.174, 3.206, 7.75], [8.343, 3.229, 7.736], [4.085, 10.045, 7.827], [0.094, 9.979, 7.836], [0.015, 7.478, 7.746], [4.187, 7.539, 7.798], [8.289, 0.658, 7.866], [4.164, 0.646, 7.956], [6.291, 12.235, 9.416], [4.213, 4.043, 10.16], [0.01, 6.577, 10.091], [0.042, 4.042, 10.167], [4.285, 6.603, 10.135], [8.376, 10.931, 10.263], [4.139, 11.14, 10.372], [3.216, 0.129, 10.388], [0.496, 0.513, 10.454], [6.299, 3.14, 11.008], [2.142, 2.786, 11.045], [2.103, 9.881, 11.232], [6.373, 0.636, 11.135], [2.131, 7.427, 11.234], [6.35, 7.427, 11.418], [6.995, 9.825, 12.218], [4.545, 11.448, 12.965], [3.494, 0.142, 13.145], [2.28, 6.197, 13.347], [6.252, 3.696, 13.444], [7.394, 12.406, 13.623], [2.301, 3.662, 13.516], [2.48, 10.081, 13.691], [6.357, 6.3, 13.565], [5.691, 1.206, 13.669], [1.704, 12.33, 14.316], [0.099, 3.768, 14.669], [0.23, 6.458, 14.708], [4.241, 6.599, 14.736], [6.484, 10.064, 14.985], [2.538, 1.616, 14.945], [4.347, 4.168, 15.159], [0.773, 8.872, 15.418], [8.067, 0.713, 15.733], [3.695, 10.398, 15.897], [5.523, 12.743, 16.014], [3.499, 7.345, 17.083], [8.159, 11.261, 17.227], [4.543, 1.64, 17.232], [2.307, 13.041, 17.292], [0.814, 5.604, 17.139], [6.89, 3.466, 17.374], [5.841, 9.222, 17.608], [0.18, 8.237, 18.558], [2.556, 9.992, 18.526], [4.851, 11.992, 18.733], [1.414, 2.462, 17.842], [7.248, 0.417, 18.528], [3.72, 4.416, 18.323], [6.137, 6.298, 18.518], [7.07, 10.449, 20.253], [1.128, 12.308, 20.161], [3.35, 0.833, 20.058], [8.324, 4.645, 19.91], [5.758, 2.754, 20.1], [2.327, 6.644, 20.007], [4.67, 8.551, 20.358], [1.546, 9.355, 21.265], [3.855, 11.328, 21.584], [6.165, 13.278, 21.265], [2.651, 3.648, 21.145], [0.381, 1.679, 20.893], [4.954, 5.598, 21.322], [7.463, 7.356, 21.314], [8.24, 11.59, 23.034], [2.248, 13.574, 23.051], [4.544, 1.956, 22.848], [1.263, 5.794, 22.917], [7.157, 3.899, 22.593], [3.55, 7.775, 23.308], [5.976, 9.569, 23.153]]}, "structure_relaxed_in_r2scan": {"lattice_angstrom": [[8.341, 0.0, 0.0], [0.0, 13.555, 0.0], [4.571, 3.632, 39.695]], "species": ["Mg", "Mg", "Mg", "Mg", "Mg", "Mg", "Mg", "Mg", "S", "Mg", "Mg", "Mg", "S", "S", "S", "S", "Mg", "Mg", "Mg", "Mg", "Mg", "S", "Mg", "S", "Mg", "Cd", "Cd", "Cd", "S", "Mg", "S", "Cd", "S", "Mg", "Cd", "S", "S", "S", "S", "Cd", "Cd", "Cd", "Cd", "S", "Cd", "S", "Cd", "S", "Cd", "S", "Cd", "S", "Cd", "S", "Cd", "S", "Cd", "S", "Cd", "S", "Cd", "S", "Cd", "S", "Cd", "S", "Cd", "S", "Cd", "S", "Cd", "S", "Cd", "S", "Cd", "S", "Cd", "S", "Cd", "S", "Cd", "S", "Cd", "S", "Cd", "S", "Cd", "S", "Cd", "S", "Cd", "S", "Cd", "S", "Cd", "S", "Cd", "S", "Cd", "S", "Cd", "S", "Cd", "S", "Cd", "S", "Cd", "Cd", "Cd", "Cd", "S", "S", "S", "S", "Mg", "S", "Cd", "S", "Cd", "S", "S", "Cd", "Cd", "Mg", "Cd", "Mg", "S", "S", "S", "Cd", "Mg", "S", "Mg", "S", "Cd", "S", "S", "Mg", "Mg", "Mg", "Mg", "S", "S", "Cd", "Mg", "Mg", "Mg", "Mg", "Mg", "Cd", "Mg", "Mg", "Mg", "Mg", "Mg", "Mg", "Mg", "Mg", "Mg", "Mg", "Mg", "Mg", "Mg", "Mg", "Mg", "Mg", "Mg", "Mg", "Mg", "Mg", "Mg", "Mg", "Mg", "Mg", "Mg", "Mg", "Mg", "Mg", "Mg", "Mg", "Mg", "Mg", "Mg", "Mg", "Mg"], "cartesian_positions_angstrom": [[2.895, 10.77, -16.061], [4.25, 4.841, -15.857], [6.396, 6.854, -15.403], [1.914, 2.86, -15.547], [5.195, 12.648, -15.616], [0.622, 8.692, -15.375], [7.697, 0.992, -15.611], [2.01, 13.094, -14.214], [1.561, 10.592, -13.945], [3.3, 6.766, -13.732], [0.695, 5.048, -13.303], [7.414, 11.33, -13.58], [7.802, 7.299, -13.378], [4.93, 11.914, -13.13], [8.137, 0.202, -13.241], [3.167, 1.614, -13.214], [4.238, 3.85, -13.106], [3.769, 9.755, -13.124], [5.808, 6.859, -11.784], [1.181, 1.791, -11.857], [4.154, 0.08, -11.52], [7.982, 3.594, -11.601], [0.58, 8.302, -11.412], [7.828, 10.588, -11.141], [7.746, 13.003, -10.911], [3.315, 8.292, -10.796], [3.05, 5.44, -11.108], [5.392, 3.573, -10.445], [1.871, 13.426, -10.305], [1.864, 10.781, -10.142], [5.937, 0.801, -10.084], [5.53, 9.757, -10.041], [7.434, 6.986, -9.953], [0.059, 4.767, -9.548], [2.408, 6.926, -8.412], [1.937, 4.236, -8.02], [6.306, 4.184, -7.939], [6.211, 10.938, -7.773], [2.054, 10.928, -7.712], [6.06, 13.482, -7.701], [6.453, 6.798, -7.576], [2.014, 13.469, -7.67], [4.161, 10.064, -6.573], [4.262, 7.523, -6.636], [4.085, 3.532, -6.7], [4.034, 0.949, -6.579], [-0.06, 10.041, -6.579], [0.32, 7.543, -6.605], [0.024, 3.339, -6.564], [-0.113, 0.799, -6.632], [0.0, 0.003, -4.214], [0.0, 11.004, -4.214], [0.0, 6.781, -4.214], [0.0, 4.226, -4.214], [4.17, 0.003, -4.214], [4.17, 11.004, -4.214], [4.17, 6.781, -4.214], [4.17, 4.226, -4.214], [6.256, 10.169, -3.01], [6.256, 7.615, -3.01], [6.256, 3.392, -3.01], [6.256, 0.837, -3.01], [2.085, 10.169, -3.01], [2.085, 7.615, -3.01], [2.085, 3.392, -3.01], [2.085, 0.837, -3.01], [2.085, 0.003, -0.602], [2.085, 11.004, -0.602], [2.085, 6.781, -0.602], [2.085, 4.226, -0.602], [6.256, 0.003, -0.602], [6.256, 11.004, -0.602], [6.256, 6.781, -0.602], [6.256, 4.226, -0.602], [0.0, 10.169, 0.602], [0.0, 7.615, 0.602], [0.0, 3.392, 0.602], [0.0, 0.837, 0.602], [4.17, 10.169, 0.602], [4.17, 7.615, 0.602], [4.17, 3.392, 0.602], [4.17, 0.837, 0.602], [4.17, 0.003, 3.01], [4.17, 11.004, 3.01], [4.17, 6.781, 3.01], [4.17, 4.226, 3.01], [0.0, 0.003, 3.01], [0.0, 11.004, 3.01], [0.0, 6.781, 3.01], [0.0, 4.226, 3.01], [2.085, 10.169, 4.214], [2.085, 7.615, 4.214], [2.085, 3.392, 4.214], [2.085, 0.837, 4.214], [6.256, 10.169, 4.214], [6.256, 7.615, 4.214], [6.256, 3.392, 4.214], [6.256, 0.837, 4.214], [6.176, -0.064, 6.574], [6.213, 10.941, 6.661], [6.217, 6.739, 6.59], [6.244, 4.186, 6.603], [1.979, -0.084, 6.585], [2.069, 10.928, 6.651], [2.113, 6.737, 6.597], [2.042, 4.181, 6.606], [4.146, 3.266, 7.693], [8.308, 3.245, 7.755], [4.151, 10.24, 7.989], [-0.031, 10.035, 7.788], [-0.008, 7.503, 7.749], [4.171, 7.667, 7.777], [8.242, 0.676, 7.871], [4.072, 0.737, 7.741], [7.739, 13.201, 10.046], [4.173, 4.16, 10.07], [0.026, 6.57, 10.094], [0.048, 4.037, 10.159], [4.23, 6.692, 10.099], [8.324, 10.798, 10.22], [3.962, 11.17, 10.434], [3.539, 0.273, 10.25], [1.191, 0.324, 12.093], [6.24, 3.313, 11.01], [2.175, 2.741, 10.913], [2.038, 9.92, 11.281], [5.947, 0.892, 11.139], [2.098, 7.454, 11.26], [6.327, 7.378, 11.378], [6.847, 9.82, 12.129], [4.508, 11.428, 12.917], [3.431, 0.024, 13.45], [2.265, 6.173, 13.325], [6.218, 3.839, 13.447], [7.399, 12.637, 13.469], [2.277, 3.649, 13.484], [2.48, 10.054, 13.78], [6.32, 6.428, 13.608], [5.608, 1.359, 13.626], [1.603, 12.197, 14.617], [0.075, 3.831, 14.653], [0.235, 6.471, 14.696], [4.175, 6.639, 14.747], [6.596, 10.243, 14.884], [2.522, 1.679, 15.074], [4.311, 4.21, 15.179], [0.736, 8.878, 15.422], [8.044, 0.86, 15.777], [3.832, 10.385, 15.883], [5.576, 12.846, 15.889], [3.534, 7.368, 17.125], [8.143, 11.334, 17.249], [4.588, 1.67, 17.269], [2.291, 13.089, 17.429], [0.821, 5.657, 17.168], [6.94, 3.505, 17.41], [5.944, 9.216, 17.567], [0.301, 8.337, 18.542], [2.68, 10.114, 18.552], [4.996, 12.052, 18.621], [1.458, 2.535, 18.013], [7.37, 0.516, 18.582], [3.812, 4.492, 18.329], [6.262, 6.352, 18.504], [7.026, 10.389, 20.277], [1.058, 12.287, 20.24], [3.354, 0.751, 20.13], [8.277, 4.602, 20.031], [5.732, 2.693, 20.116], [2.292, 6.604, 20.12], [4.668, 8.49, 20.382], [1.602, 9.383, 21.276], [3.924, 11.331, 21.503], [6.239, 13.254, 21.25], [2.718, 3.612, 21.117], [0.422, 1.666, 21.017], [5.047, 5.574, 21.279], [7.502, 7.394, 21.271], [8.199, 11.477, 23.098], [2.207, 13.437, 23.148], [4.522, 1.797, 22.898], [1.147, 5.631, 22.975], [7.057, 3.734, 22.667], [3.523, 7.59, 23.261], [5.893, 9.455, 23.225]]}}], "notes_on_the_results": {"notes": ["in cells 1, 2, 3 and 4 the two interfaces together are rich in the semiconductor's anions, as the search could choose among a face's endings and add atoms; a real contact with fewer to draw on could have another barrier", "at electron barriers under 0.18 eV the Fermi level is inside r²SCAN's own conduction band, whose electrons may hold the barrier up", "in all of its cells the two crystals have mixed, so the interface isn't abrupt: the barrier there is that of the mixed layer found, and not of the contact's own crystal and face, and the interface energy includes the heat of that reaction, as far as this thin cell and short search let it go", "the search could add or remove atoms at the chemical potentials given, as if from a reservoir, and the interface energy includes what that gained; had the two crystals been their only source, with pure elements left over, the same cells would give −1.14 J/m², or less if those elements reacted in turn", "in cell 1 the thin contact has sheared, changed its structure or lost its order, as most atoms in its middle have left its crystal's sites, and the interface energy includes what that gained", "the calculated gap is 0.2 to 0.4 eV narrower than the measured one"]}, "run_times": ["structure search with the learned potential PET-MAD, 6 runs (175 to 195 atoms): 764 to 1,419 s each on 16 vCPUs (AMD EPYC).", "r²SCAN relaxation in our DFT code, 4 runs (175 to 195 atoms): 265 to 566 s each on 16 vCPUs (AMD EPYC).", "r²SCAN single point in our DFT code (185 atoms): 1,217 s on 60 vCPUs (Intel Xeon).", "r²SCAN single point in our DFT code (195 atoms): 179 s on 60 vCPUs (AMD EPYC).", "r²SCAN single point in our DFT code, 2 runs (175 to 185 atoms): 248 to 257 s each on 16 vCPUs (AMD EPYC, Intel Xeon)."]}